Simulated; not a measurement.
{"material": "amorphous Pr₀.₇Ga₀.₃O₁.₅ on GaN", "family": "amorphous insulators on GaN and silicon carbide", "design": {"channel": "GaN", "host": "Pr", "guest": "Ga", "share": 0.3, "nitrogen": 0}, "what": "one cell of amorphous Pr₀.₇Ga₀.₃O₁.₅", "formula": "Ga12Pr28O60", "method": "Quenched from the melt with the learned potential PET-MAD, which also gave the vibrations, and relaxed with its cell in r²SCAN (our DFT code). The gap with vibrations is from one snapshot, so its difference from the gap at rest is noisy. A gap is at Γ. It passes over one filled level for every 20 anions, and up to as many empty ones that are spread over fewer than ten atoms. The optical permittivity is from r²SCAN in VASP.", "check_against_measurements": {"summary": "Barriers for holes were compared with 18 photoemission values from three groups, mostly of simple oxides on GaN. A change of insulator within one group's values was 0.63 eV off, against 1.03 eV for predicting no change, but among the metal oxides alone it was hardly better than predicting no change. Barriers for electrons failed the same check (1.6 eV off, no better than no change), and oxynitrides, the interface's own dipole and the other properties are unchecked.", "properties": {"barrier for holes": {"bar": "missed, with an error in a change of 0.63 eV, where 0.5 was allowed and predicting no change gives 1.03", "least_change_taken_as_resolved": "0.65 eV"}}, "failed": {"barrier for electrons": "an error in a change of 1.63 eV, against a bar of 0.50 and 1.60 for predicting no change"}}, "known_limit": "Against 12 measured cases on GaN and SiC, ten of this method's conduction edges were within about 0.8 eV, as often high as low. MgO's was about 3 eV too low, and that of an oxide of Al and Ti 1.5 eV too high. So a change in the barrier for electrons between insulators was no better than predicting none. Where our DFT code holds a lanthanide's 4f shell in the core, it uses pslibrary's PAW files with an added f projector. That projector was set by agreement with VASP, so a repeat in VASP isn't wholly independent.", "caveats": ["The learned potential treated Pr as La. DFT has Pr with its 4f shell in the core, so the edges leave out any 4f levels.", "By our own rule, a cell is partly crystallised if its cations' strongest Bragg peak is over half a perfect crystal's. Glassy ones have 0.15 to 0.4 of it, and some lie between.", "The hybrid's gaps of these glasses can miss those of real films by about 2 eV either way. Silica's is 9.9 eV against a measured 8.9 (Afanas'ev and Stesmans, 2000), and MgO's barriers on GaN are 2.3 eV for holes and 0.1 for electrons, against a measured 1.2 and 2.8 (Supardan and colleagues, 2019)."], "quench_ps": 13.8, "partly_crystallised": false, "density_g_cm3": 6.072, "optical_permittivity_zz": 3.859, "gap_ev": {"r2scan": 3.629, "hse06": 4.612, "dielectric_dependent_pbe0": 5.423, "dielectric_dependent_pbe0_with_vibrations": 5.303}, "cations": {"Ga": {"anions_around": 4.25, "median_bond_angstrom": 1.87}, "Pr": {"anions_around": 6.714, "median_bond_angstrom": 2.462}}, "largest_force_left_ev_angstrom": 0.029, "structure_from_learned_potential": {"lattice_angstrom": [[11.715, 0.0, 0.0], [0.0, 11.715, 0.0], [0.0, 0.0, 11.715]], "sites_fractional": [["Pr", 0.23, 0.0416, 0.6973], ["Pr", 0.2109, 0.3803, 0.1725], ["O", 0.4682, 0.6531, 0.8825], ["Ga", 0.4606, 0.4256, 0.0313], ["Ga", 0.8499, 0.7743, 0.0651], ["O", 0.9909, 0.1727, 0.1725], ["Pr", 0.0048, 0.2052, 0.9705], ["Ga", 0.6689, 0.9295, 0.422], ["O", 0.5238, 0.9698, 0.3716], ["O", 0.7586, 0.649, 0.1224], ["Pr", 0.8376, 0.0285, 0.1768], ["O", 0.6544, 0.1061, 0.1481], ["Pr", 0.4035, 0.1352, 0.3863], ["Ga", 0.6081, 0.247, 0.2053], ["O", 0.732, 0.8827, 0.2862], ["O", 0.0122, 0.188, 0.4659], ["O", 0.3651, 0.3974, 0.6344], ["Pr", 0.4329, 0.8241, 0.4895], ["O", 0.3152, 0.9564, 0.8795], ["O", 0.8566, 0.6062, 0.6142], ["Pr", 0.5551, 0.0381, 0.7172], ["Pr", 0.6862, 0.2705, 0.9574], ["Pr", 0.0502, 0.597, 0.3189], ["O", 0.0666, 0.4895, 0.0982], ["O", 0.2342, 0.2365, 0.314], ["O", 0.1779, 0.7511, 0.2625], ["O", 0.2619, 0.9577, 0.397], ["O", 0.3716, 0.3827, 0.9057], ["Pr", 0.8632, 0.4648, 0.1432], ["O", 0.0903, 0.0479, 0.879], ["Pr", 0.0566, 0.64, 0.9543], ["O", 0.3724, 0.4953, 0.1373], ["Ga", 0.9906, 0.1854, 0.6317], ["O", 0.7028, 0.9099, 0.7979], ["Ga", 0.8673, 0.5152, 0.4838], ["Pr", 0.835, 0.4323, 0.7429], ["Pr", 0.6514, 0.68, 0.298], ["Pr", 0.7127, 0.2248, 0.5057], ["O", 0.9038, 0.8321, 0.6486], ["Pr", 0.9301, 0.9237, 0.819], ["O", 0.3797, 0.1628, 0.7681], ["O", 0.406, 0.9277, 0.6595], ["Pr", 0.0494, 0.6752, 0.636], ["Pr", 0.3356, 0.7447, 0.7876], ["Ga", 0.1755, 0.8272, 0.4035], ["Pr", 0.1786, 0.0691, 0.2182], ["O", 0.9777, 0.7049, 0.1483], ["O", 0.8693, 0.3564, 0.952], ["O", 0.2367, 0.5876, 0.6968], ["O", 0.7295, 0.3352, 0.1625], ["O", 0.8339, 0.5738, 0.3428], ["O", 0.0306, 0.0316, 0.6429], ["O", 0.454, 0.6649, 0.3619], ["O", 0.9499, 0.9029, 0.0599], ["O", 0.1828, 0.9014, 0.0886], ["O", 0.6914, 0.585, 0.7807], ["O", 0.2193, 0.4872, 0.3543], ["Pr", 0.6404, 0.6774, 0.9624], ["Ga", 0.1737, 0.9203, 0.9343], ["O", 0.5714, 0.0787, 0.9177], ["O", 0.3791, 0.0653, 0.1699], ["Pr", 0.521, 0.4867, 0.7701], ["O", 0.2848, 0.1787, 0.5462], ["O", 0.4685, 0.6621, 0.6314], ["O", 0.108, 0.2747, 0.69], ["O", 0.0295, 0.5213, 0.7969], ["Pr", 0.3397, 0.6872, 0.1416], ["Pr", 0.5397, 0.9485, 0.165], ["O", 0.7283, 0.01, 0.5397], ["O", 0.0313, 0.7785, 0.4525], ["O", 0.5271, 0.7491, 0.1387], ["O", 0.1954, 0.217, 0.046], ["O", 0.0298, 0.5117, 0.5045], ["O", 0.5, 0.2795, 0.0872], ["O", 0.8209, 0.1432, 0.3493], ["O", 0.247, 0.7388, 0.5165], ["O", 0.8688, 0.7337, 0.9121], ["O", 0.5986, 0.4742, 0.9787], ["Ga", 0.3968, 0.2462, 0.6355], ["Pr", 0.3483, 0.5629, 0.505], ["O", 0.8522, 0.2236, 0.6819], ["O", 0.5248, 0.1781, 0.5745], ["O", 0.0212, 0.9482, 0.2857], ["O", 0.2449, 0.6769, 0.9697], ["Pr", 0.1503, 0.3333, 0.473], ["O", 0.9916, 0.378, 0.3025], ["Pr", 0.7233, 0.7404, 0.6629], ["Ga", 0.9465, 0.231, 0.3194], ["Pr", 0.3738, 0.155, 0.9747], ["Ga", 0.0594, 0.8403, 0.1724], ["O", 0.1115, 0.8162, 0.8223], ["O", 0.653, 0.3373, 0.7776], ["O", 0.8261, 0.0911, 0.9511], ["O", 0.642, 0.7832, 0.4807], ["Ga", 0.7021, 0.9909, 0.9347], ["O", 0.5624, 0.2474, 0.3513], ["O", 0.7118, 0.8816, 0.0472], ["Pr", 0.934, 0.9542, 0.4849], ["Pr", 0.2067, 0.4231, 0.7864], ["O", 0.7798, 0.401, 0.5358]]}, "structure_after_r2scan": {"lattice_angstrom": [[12.016, 0.455, -0.02], [0.455, 11.546, 0.1], [-0.02, 0.1, 11.337]], "sites_fractional": [["Pr", 0.2157, 0.0538, 0.6885], ["Pr", 0.2336, 0.3901, 0.1587], ["O", 0.4479, 0.6707, 0.905], ["Ga", 0.46, 0.4388, 0.0456], ["Ga", 0.8639, 0.7709, 0.0405], ["O", 0.9712, 0.187, 0.1712], ["Pr", 0.0129, 0.2376, 0.9673], ["Ga", 0.6679, 0.9303, 0.4326], ["O", 0.5245, 0.9632, 0.3744], ["O", 0.7705, 0.6473, 0.0995], ["Pr", 0.8461, 0.0264, 0.1672], ["O", 0.6706, 0.1278, 0.1532], ["Pr", 0.4066, 0.1342, 0.3771], ["Ga", 0.6112, 0.2608, 0.2292], ["O", 0.7377, 0.8912, 0.2913], ["O", 0.026, 0.171, 0.4478], ["O", 0.3836, 0.4, 0.627], ["Pr", 0.4318, 0.8113, 0.4878], ["O", 0.3335, 0.981, 0.8896], ["O", 0.8697, 0.5867, 0.6216], ["Pr", 0.4947, 0.0031, 0.7593], ["Pr", 0.6792, 0.2717, 0.9697], ["Pr", 0.0542, 0.6023, 0.3071], ["O", 0.0626, 0.4851, 0.1285], ["O", 0.2409, 0.2407, 0.3028], ["O", 0.1831, 0.7462, 0.244], ["O", 0.2611, 0.9476, 0.3908], ["O", 0.3512, 0.387, 0.9405], ["Pr", 0.8561, 0.4622, 0.1491], ["O", 0.0965, 0.0755, 0.8713], ["Pr", 0.0661, 0.6065, 0.949], ["O", 0.377, 0.5219, 0.1518], ["Ga", 0.991, 0.1861, 0.6154], ["O", 0.6581, 0.8778, 0.8114], ["Ga", 0.8782, 0.491, 0.4694], ["Pr", 0.8142, 0.4252, 0.7409], ["Pr", 0.6673, 0.6935, 0.2925], ["Pr", 0.7019, 0.2122, 0.5421], ["O", 0.9132, 0.8326, 0.6458], ["Pr", 0.9531, 0.9407, 0.8146], ["O", 0.351, 0.187, 0.7771], ["O", 0.3677, 0.9055, 0.6594], ["Pr", 0.0426, 0.6713, 0.6182], ["Pr", 0.307, 0.7312, 0.7765], ["Ga", 0.1839, 0.8167, 0.3917], ["Pr", 0.17, 0.0768, 0.2236], ["O", 0.9856, 0.7121, 0.1342], ["O", 0.8414, 0.3622, 0.9568], ["O", 0.1772, 0.5852, 0.7522], ["O", 0.7095, 0.361, 0.1801], ["O", 0.8404, 0.5899, 0.3411], ["O", 0.0294, 0.0286, 0.6343], ["O", 0.4825, 0.6586, 0.3556], ["O", 0.9616, 0.9091, 0.0318], ["O", 0.1915, 0.9203, 0.087], ["O", 0.6804, 0.5931, 0.776], ["O", 0.2204, 0.4795, 0.3478], ["Pr", 0.6304, 0.6928, 0.9563], ["Ga", 0.1905, 0.9472, 0.9296], ["O", 0.5619, 0.0674, 0.9464], ["O", 0.3832, 0.0644, 0.1774], ["Pr", 0.5166, 0.499, 0.7678], ["O", 0.2973, 0.1853, 0.5389], ["O", 0.4417, 0.6421, 0.6294], ["O", 0.1109, 0.2631, 0.6654], ["O", 0.0647, 0.41, 0.8862], ["Pr", 0.3494, 0.7172, 0.1146], ["Pr", 0.5591, 0.9665, 0.1615], ["O", 0.7429, 0.999, 0.5457], ["O", 0.0429, 0.7797, 0.4415], ["O", 0.5379, 0.7722, 0.1302], ["O", 0.1925, 0.2151, 0.0572], ["O", 0.036, 0.508, 0.4982], ["O", 0.4943, 0.2889, 0.1114], ["O", 0.8182, 0.1352, 0.3672], ["O", 0.2599, 0.7098, 0.4943], ["O", 0.9016, 0.7299, 0.8855], ["O", 0.5855, 0.4748, 0.9714], ["Ga", 0.406, 0.2421, 0.6353], ["Pr", 0.3736, 0.5407, 0.4573], ["O", 0.8598, 0.2199, 0.6826], ["O", 0.5273, 0.1417, 0.6086], ["O", 0.0191, 0.9508, 0.2689], ["O", 0.2198, 0.699, 0.9729], ["Pr", 0.145, 0.3277, 0.4604], ["O", 0.9503, 0.3823, 0.3351], ["Pr", 0.7467, 0.7464, 0.6639], ["Ga", 0.926, 0.2298, 0.3258], ["Pr", 0.3728, 0.1673, 0.9921], ["Ga", 0.0692, 0.8438, 0.1488], ["O", 0.1441, 0.8645, 0.7972], ["O", 0.6467, 0.3346, 0.763], ["O", 0.8101, 0.086, 0.925], ["O", 0.6416, 0.7815, 0.4919], ["Ga", 0.7007, 0.9849, 0.9228], ["O", 0.5572, 0.2514, 0.3773], ["O", 0.7337, 0.8811, 0.0463], ["Pr", 0.9342, 0.9601, 0.4723], ["Pr", 0.2218, 0.3862, 0.7812], ["O", 0.7789, 0.3948, 0.5299]]}, "run_times": ["r²SCAN and HSE06 on the channel's crystal in our DFT code (4 atoms): 11 s on 16 vCPUs (Intel Xeon).", "melt, quench and vibrations of the glass with PET-MAD, 6 runs (100 atoms): 1,234 to 2,004 s each on 4 vCPUs (AMD EPYC, Intel Xeon).", "r²SCAN relaxation of the glass in our DFT code, 6 runs (100 atoms): 270 to 1,003 s each on 16 vCPUs (AMD EPYC, Intel Xeon).", "levels of the glass in our DFT code, once with HSE06 and twice with dielectric-dependent PBE0, 6 runs (100 atoms): 258 to 734 s each on 16 vCPUs (AMD EPYC, Intel Xeon).", "melt and quench of the insulator on the channel with PET-MAD, 10 runs (277 atoms): 893 to 1,693 s each on 16 vCPUs (AMD EPYC, Intel Xeon).", "r²SCAN relaxation of the stack in our DFT code, 10 runs (367 atoms): 499 to 2,370 s each on 16 vCPUs (AMD EPYC, Intel Xeon)."]}